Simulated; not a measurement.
{"formula": "Mo2Fe3Co", "space_group": "P6_3/mmc", "property": "plasma frequency and Fermi velocity", "method": {"name": "r²SCAN", "program": "The DFT code and BoltzTraP2 26.3.1", "known_error": "In our tests on 28 metals, its plasma frequencies missed the measured ones by 13% in the median and were mostly too high, most of all in the magnets Fe and FeSn, at 1.7 and 2.6 times the measured."}, "notes": ["BoltzTraP2 interpolated the bands from 675 irreducible k-points. The sums over the Fermi surface are at 300 K, without spin–orbit coupling. The plasma frequency is Drude's, unscreened. All electrons are taken to have one mean free path λ, which isn't calculated. Correlations that make electrons heavier are left out.", "These are the figures of the magnetic order that is given, and can change much with that order.", "The remaining notes are on the crystal's structure and ground state.", "r²SCAN puts the magnetic metals Cr, Fe and Co too low in energy beside many of their compounds, so one that has been made can seem unstable, most of all where that element is among its competing phases.", "r²SCAN can give a metal moments that are too large, or that the real one lacks, and can choose the wrong order."], "structure": {"cell": {"a": 4.795, "c": 7.734}, "sites": [["Mo", "4f", "1/3", "2/3", 0.0592], ["Fe", "6h", 0.8308, 0.6616, 0.25], ["Co", "2a", 0, 0, 0]], "relaxed_in": "r²SCAN", "starting_structure": "a calculated one from the Alexandria database"}, "values": {"plasma_frequency_eV": 2.88, "rms_fermi_velocity_1e5_m_per_s": 2.11, "resistivity_times_mean_free_path_1e-16_ohm_m2": 13.8, "lowest_plasma_frequency_eV": 2.74, "highest_plasma_frequency_eV": 3.14, "resistivity_times_mean_free_path_along_best_axis_1e-16_ohm_m2": 11.4, "resistivity_times_mean_free_path_along_worst_axis_1e-16_ohm_m2": 15.5, "spin_polarisation_of_current_percent": 24}, "ground_state": {"method": "r²SCAN", "program": "dft", "energy_above_hull_meV_per_atom": 198, "magnetic_order": "ferromagnetic"}, "notes_on_the_results": {"notes": ["The plasma frequency is 2.74 eV in the ab plane and 3.14 along c, with a root mean square of 2.88.", "The resistivity times λ is 15.5 × 10⁻¹⁶ Ω m² in the ab plane and 11.4 along c, with a harmonic mean of 13.8.", "The mean plasma frequency is 2.26 eV for the majority spin and 1.78 eV for the minority spin, which add in squares. In these sums the two spins have 0.34 and 0.57 states per eV and atom, with root-mean-square velocities of 2.72 and 1.65 × 10⁵ m/s. With one relaxation time, the current's spin polarisation is 24%, in favour of the majority spin."]}, "run_times": {"this_property": ["r²SCAN single point with band energies, 8 runs (12 atoms, 756 k-points, spin-polarised): from 27 s to 68 s (both of those: bands at 320 k-points) on 16 vCPUs, summing to 5.7 min.", "BoltzTraP2, band interpolation and Boltzmann transport, 4 runs (12 atoms, 20 bands): from 6 s (56 irreducible k-points) to 10 s (675 irreducible k-points) on 4 vCPUs (Intel Xeon), summing to 28 s.", "Together these used 93 vCPU-minutes."]}}